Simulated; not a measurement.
{"formula": "BaPd4O8", "space_group": "R-3m", "property": "relaxed structure and formation energy", "method": {"name": "r²SCAN", "program": "dft", "known_error": "On oxides and halides in our tests, it missed measured formation enthalpies by 0.07 eV per atom and volumes by 1% on average. Its competing phases and elements may have used any of our builds. Put on one zero, their energies agreed within 0.13 meV per atom in nine of ten, but about one magnetic run in fifty ended in another state."}, "notes": ["A learned potential took the relaxation's first steps, and DFT finished it. No distortion of lower symmetry was looked for, except any that an order of spins or orbitals brings, so the crystal may be unstable against one.", "The hull is built from a list of measured and predicted phases of these elements, in the same method. Most of those were relaxed by a learned potential and then loosely by DFT, which in a few left the potential's cell as it was.", "In our tests the cohesive energies of 22 transition metals missed by 0.4 eV per atom on average, and a compound carries its elements' errors in proportion.", "A label such as Pd1 counts that element's sites, in the structure's order.", "The formation energy is relative to bcc Ba, fcc Pd (ferromagnetic in r²SCAN, unlike the real metal; the moments lower that metal by about 10 meV per Pd atom) and O₂ molecules.", "Our list of phases has no other structure of this formula, so none was compared.", "Its gap is called direct or indirect in the zone of the magnetic cell, which is twice as large as the crystal's primitive cell and folds its bands.", "r²SCAN can choose the wrong magnetic order, or give one to a crystal that really has none."], "caution": "Some of these results are doubtful; see the notes after them.", "structure": {"cell": {"a": 6.203, "c": 19.089}, "sites": [["Ba", "3a", 0, 0, 0], ["Pd", "3b", 0, 0, 0.5], ["Pd", "9d", 0.5, 0, 0.5], ["O", "6c", 0, 0, 0.2181], ["O", "18h", 0.1544, 0.8456, 0.1121]], "relaxed_in": "r²SCAN", "before_relaxation": {"source": "a calculated one from the Alexandria database", "space_group": "R-3m", "cell": {"a": 6.33, "c": 18.849}, "sites": [["Ba", "3a", 0, 0, 0], ["Pd", "3b", 0, 0, 0.5], ["Pd", "9d", 0.5, 0, 0.5], ["O", "6c", 0, 0, 0.2199], ["O", "18h", 0.1594, 0.8406, 0.1126]]}}, "values": {"formation_energy_eV_per_atom": -0.873, "energy_above_hull_meV_per_atom": 83, "cohesive_energy_eV_per_atom": 4.04, "band_gap_eV": 0.17, "gap_is_direct": true, "least_direct_gap_eV": 0.17, "density_g_per_cm3": 5.41, "volume_Å3_per_atom": 16.31, "magnetic_order": "antiferromagnetic", "kind_of_order_is_decided_in_this_method": true, "net_moment_μB_per_formula_unit": 0.0, "dimensions_of_bonding": 3, "is_polar": false, "nearest_neighbours_Å": {"Pd–O": 2.02, "Ba–O": 2.71}, "neighbours": {"Ba": "6 O at 2.71 Å", "Pd1": "6 O at 2.19 Å [PdO₆ octahedron, angles 81 to 99°]", "Pd2": "6 O (4 at 2.02 and 2 at 2.04 Å) [PdO₆ octahedron, angles 80 to 100°]", "O1": "3 Pd at 2.04 Å", "O2": "3 Pd (2 at 2.02 and 1 at 2.19 Å) and 1 Ba at 2.71 Å"}, "shortest_distances_of_other_pairs_Å": {"Pd–Pd": 3.1, "Ba–Pd": 3.65}, "lowest_mixture_of_other_formulas": [{"formula": "BaPd8O16", "space_group": "P2/c", "share_of_atoms": 0.641, "formation_energy_eV_per_atom": -0.733, "structure_is_by_analogy": true}, {"formula": "BaPdO3", "space_group": "P6_3cm", "share_of_atoms": 0.256, "formation_energy_eV_per_atom": -1.664, "structure_is_by_analogy": true}, {"formula": "PdO", "space_group": "P4_2/mmc", "share_of_atoms": 0.103, "formation_energy_eV_per_atom": -0.586, "structure_is_from": "the Materials Project"}], "energy_above_that_mixture_meV_per_atom": 83}, "notes_on_the_results": {"notes": ["Through its 6 O, Ba shares edges with 6 Pd, and corners with 6 Pd. Through its 6 O, Pd1 shares edges with 6 Pd, and corners with 6 Ba. Through its 6 O, Pd2 shares edges with 2 Ba and 6 Pd.", "Without a U, the gap in r²SCAN of a compound with moments on an open d shell can be several times too narrow."]}, "run_times": {"relaxation_and_ground_state": ["The learned potential PET-MAD, first guess at the structure, which DFT may not use (13 atoms): 16 s on 4 vCPUs (AMD EPYC).", "r²SCAN single point, 9 runs (13 atoms): from 13 s (108 k-points, light settings) to 26 s (4×4×4 k-mesh, spin-polarised, light settings) on 4 vCPUs (Intel Xeon), summing to 2.7 min.", "r²SCAN single point, 12 runs (spin-polarised): from 5 s (26 atoms, 49 k-points, light settings) to 1.7 min (26 atoms, 256 k-points) on 16 vCPUs, summing to 4.0 min.", "r²SCAN relaxation (13 atoms, 200 k-points, spin-polarised, 10 steps): 30 s on 16 vCPUs (Intel Xeon).", "r²SCAN single point with band energies, 3 runs (26 atoms, 256 k-points, spin-polarised): from 53 s (bands at 15 k-points) to 71 s (bands at 106 k-points) on 16 vCPUs (AMD EPYC), summing to 3.1 min.", "Together these used 2.2 vCPU-hours."]}}